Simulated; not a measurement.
{"formula": "PbZr(PO4)2", "space_group": "C2/m", "property": "relaxed structure and formation energy", "method": {"name": "r²SCAN", "program": "dft", "known_error": "On oxides and halides in our tests, it missed measured formation enthalpies by 0.07 eV per atom and volumes by 1% on average. Its competing phases and elements may have used any of our builds. Put on one zero, their energies agreed within 0.13 meV per atom in nine of ten, but about one magnetic run in fifty ended in another state."}, "notes": ["A learned potential took the relaxation's first steps, and DFT finished it. No distortion of lower symmetry was looked for, except any that an order of spins or orbitals brings, so the crystal may be unstable against one.", "The values with spin–orbit coupling rest on a further run, with no atom moved. All the others leave it out. In our tests on four compounds of Pb, formation energies lay 0.12 eV per atom below measured enthalpies on average without the coupling, and 0.03 below with it.", "The hull is built from a list of measured and predicted phases of these elements, in the same method. Most of those were relaxed by a learned potential and then loosely by DFT, which in a few left the potential's cell as it was.", "In our tests the cohesive energies of 22 transition metals missed by 0.4 eV per atom on average, and a compound carries its elements' errors in proportion.", "Without spin–orbit coupling, which lowers free atoms of Tl, Pb, Bi and Po, the cohesive energy is too high.", "A label such as O1 counts that element's sites, in the structure's order.", "Through its 6 O, Pb shares edges with 2 Zr, and corners with 6 P. Through its 6 O, Zr shares edges with 2 Pb, and corners with 6 P. Through its 4 O, P shares corners with 3 Pb and 3 Zr.", "The formation energy is relative to fcc Pb, ω-Zr (lower in r²SCAN than its usual form), black P (measured enthalpies usually start from red P or else from white P, which lies higher) and O₂ molecules.", "The gap in r²SCAN is typically 20 to 30% too narrow, by our tests.", "With spin–orbit coupling a gap in r²SCAN is usually too narrow, so it needn't be nearer the real one than the gap without."], "structure": {"cell": {"a": 8.405, "b": 5.359, "c": 7.577, "beta": 91.63}, "sites": [["Pb", "2a", 0, 0, 0], ["Zr", "2c", 0, 0, 0.5], ["P", "4i", 0.3603, 0, 0.7295], ["O", "4i", 0.2324, 0, 0.5807], ["O", "4i", 0.2968, 0, 0.9133], ["O", "8j", 0.0348, 0.2646, 0.299]], "relaxed_in": "r²SCAN", "before_relaxation": {"source": "a calculated one, made by putting other elements into a structure from the Materials Project or the Crystallography Open Database and relaxing it with the learned potential PET-OMat", "space_group": "C2/m", "cell": {"a": 8.553, "b": 5.41, "c": 7.625, "beta": 91.11}, "sites": [["Pb", "2a", 0, 0, 0], ["Zr", "2c", 0, 0, 0.5], ["P", "4i", 0.356, 0, 0.7288], ["O", "4i", 0.2282, 0, 0.5824], ["O", "4i", 0.2931, 0, 0.9137], ["O", "8j", 0.0399, 0.2649, 0.3008]]}}, "values": {"formation_energy_eV_per_atom": -2.649, "energy_above_hull_meV_per_atom": 19, "cohesive_energy_eV_per_atom": 5.82, "band_gap_eV": 4.68, "gap_is_direct": false, "least_direct_gap_eV": 4.78, "density_g_per_cm3": 4.75, "volume_Å3_per_atom": 14.21, "magnetic_order": "none", "formation_energy_with_spin_orbit_eV_per_atom": -2.618, "band_gap_with_spin_orbit_eV": 4.33, "least_direct_gap_with_spin_orbit_eV": 4.4, "dimensions_of_bonding": 3, "is_polar": false, "nearest_neighbours_Å": {"P–O": 1.51, "Zr–O": 2.03, "Pb–O": 2.6}, "neighbours": {"Pb": "6 O (2 at 2.60 and 4 at 2.68 Å)", "Zr": "6 O (2 at 2.03 and 4 at 2.11 Å) [ZrO₆ octahedron, angles 85 to 95°]", "P": "4 O (1 at 1.51, 1 at 1.54 and 2 at 1.56 Å)", "O1": "1 P at 1.54 Å and 1 Zr at 2.03 Å (P–O–Zr 150°)", "O2": "1 P at 1.51 Å and 1 Pb at 2.60 Å (P–O–Pb 127°)", "O3": "1 P at 1.56 Å, 1 Zr at 2.11 Å (P–O–Zr 137°) and 1 Pb at 2.68 Å"}, "shortest_distances_of_other_pairs_Å": {"Pb–Zr": 3.79}, "lowest_mixture_of_other_formulas": [{"formula": "PbZr4(PO4)6", "space_group": "R-3", "share_of_atoms": 0.729, "formation_energy_eV_per_atom": -2.892, "structure_is_by_analogy": true}, {"formula": "Pb3(PO4)2", "space_group": "C2/c", "share_of_atoms": 0.271, "formation_energy_eV_per_atom": -2.068, "structure_is_from": "the Materials Project"}], "energy_above_that_mixture_meV_per_atom": 19}, "notes_on_the_results": {"notes": ["Another structure of this formula, one built by analogy with a form of PbSnP₂O₈, in space group P2_1/c, lies 19 meV per atom below the crystal. That structure has a formation energy of −2.668 eV per atom and 14.3 Å³ per atom, and is listed with 48 atoms in its primitive cell. On its own mesh of k-points, that structure's gap is 5.0 eV in r²SCAN.", "No moments survive from a start with parallel spins.", "The band gap is indirect, from the zone-boundary point k = (0.5, 0.5, −0.5) to the zone-boundary point k = (1, 0, −0.5). The least direct gap lies at the zone-boundary point k = (1, 0, −0.5). Here k is in the reciprocal axes of the conventional cell."]}, "run_times": {"relaxation_and_ground_state": ["The learned potential PET-MAD, first guess at the structure, which DFT may not use (12 atoms): 12 s on 4 vCPUs (Intel Xeon).", "r²SCAN single point, 2 runs (12 atoms, 48 k-points): 5 s and 8 s (spin-polarised) on 4 vCPUs (AMD EPYC).", "r²SCAN relaxation (12 atoms, 48 k-points, 8 steps): 13 s on 4 vCPUs (AMD EPYC).", "r²SCAN relaxation (12 atoms, 240 k-points, 2 steps): 6 s on 16 vCPUs (AMD EPYC).", "r²SCAN single point with band energies (12 atoms, 48 k-points, bands at 129 k-points): 7 s on 16 vCPUs (AMD EPYC).", "r²SCAN single point with band energies (12 atoms, 48 k-points, bands at 38 k-points): 7 s on 4 vCPUs (AMD EPYC).", "r²SCAN+SOC single point with band energies, 2 runs (12 atoms, 48 k-points): 5 s (bands at 10 k-points) and 6 s (with a search for the band edges over many further k-points) on 16 vCPUs (AMD EPYC).", "Together these used 9.4 vCPU-minutes."]}}